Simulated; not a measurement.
{"formula": "RbNaSrCl4", "space_group": "P2_1/m", "property": "refractive index and optical absorption", "method": {"name": "r²SCAN+rVV10 by independent particles, moved to HSE06's gap, without excitons, local fields, phonons or spin–orbit coupling", "program": "dft", "known_error": "In our tests on 54 crystals with direct gaps over 1.2 eV, it missed the refractive index measured below the gap by 3% on average, while Abbe numbers were about a quarter too high, and absorption near the edge was often only half the measured."}, "notes": ["The onsets rest on HSE06's gap, which is too narrow in such halides, and leave out excitons, which lower a real edge and so take back part of that error. In our tests on five, that gap lay from 1.5 eV under the measured edge of absorption to 0.3 above it.", "The remaining notes are on the crystal's structure and ground state.", "The gap of a halide in r²SCAN+rVV10 is typically 25 to 35% too narrow, by our tests."], "structure": {"cell": {"a": 7.333, "b": 6.976, "c": 8.512, "beta": 101.67}, "sites": [["Rb", "2e", 0.1462, 0.25, 0.0742], ["Na", "2e", 0.38, 0.25, 0.7095], ["Sr", "2e", 0.8169, 0.25, 0.5428], ["Cl", "2e", 0.4211, 0.25, 0.412], ["Cl", "2e", 0.7238, 0.25, 0.8588], ["Cl", "4f", 0.1112, -0.0015, 0.7142]], "relaxed_in": "r²SCAN+rVV10", "starting_structure": "a calculated one from the Alexandria database"}, "values": {"refractive_index_at_long_wavelengths": 1.59, "electronic_permittivity": 2.52, "refractive_index_at_589_nm": 1.61, "refractive_index_at_589_nm_by_polarisation": {"along b": 1.6, "at 20° from a": 1.61, "at 32° from c": 1.62}, "birefringence_at_long_wavelengths": 0.018, "birefringence_at_589_nm": 0.018, "abbe_number": 47, "onset_of_direct_absorption_at_1_per_μm_eV": 6.14, "onset_above_band_gap_eV": 0.09, "onset_of_direct_absorption_at_10_per_μm_eV": 7.23, "direct_absorption_at_589_nm_per_μm": 0, "efficiency_of_an_ideal_solar_cell_0.5_μm_thick_by_direct_absorption_percent": 0.0}, "ground_state": {"method": "r²SCAN+rVV10", "program": "dft", "energy_above_hull_meV_per_atom": 100, "magnetic_order": "none"}, "notes_on_the_results": {"notes": ["Every transition is moved up by 0.75 eV, which makes the least direct gap 6.04 eV, as in HSE06. That is also its band gap.", "The transition across r²SCAN+rVV10's least direct gap, at Γ, is allowed: its Kane energy 2|p|²/m is 1.68 eV, as a mean over polarisations.", "Some polarisation reaches 1 per μm at 6.05 eV, and at 6.50 eV all of them do, a spread of 0.45 eV. The first polarisation lies along b and the last at 4° from a, 90° apart.", "Up to 13 eV, the mean ε₂, smoothed by 0.1 eV, has a peak of 3.9 at 9.5 eV."]}, "run_times": {"this_property": ["HSE06 single point with band energies (14 atoms, 18 k-points, bands at 6 k-points): 26 s on 16 vCPUs (Intel Xeon).", "r²SCAN+rVV10 single point with independent-particle optics (14 atoms, 40 k-points, 141 bands, k·p interpolation between the k-points): 1.8 min on 4 vCPUs (Intel Xeon).", "r²SCAN+rVV10 single point with independent-particle optics (14 atoms, 40 k-points, 1 k-point for the optics, 51 empty bands): 47 s on 4 vCPUs (Intel Xeon).", "Together these used 17 vCPU-minutes."]}}